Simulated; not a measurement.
{"formula": "AgInGeSe4", "space_group": "I-4", "property": "spin–orbit splittings at the band edges", "method": {"name": "r²SCAN with spin–orbit coupling", "program": "dft", "known_error": "In our tests on 11 semiconductors with no atom heavier than tellurium, r²SCAN's split-off energies were typically 5% under the measured ones (in Carrier and Wei, arXiv:cond-mat/0403409), while its gaps are usually too narrow, and its spin splittings have had only one test against measurement (Sakano et al., arXiv:1205.3005)."}, "notes": ["The bands, and so the gap, were made self-consistent with spin–orbit coupling, with no atom moved.", "Coordinates of k are in the reciprocal axes of the conventional cell.", "The remaining notes are on the crystal's structure and ground state.", "r²SCAN+rVV10 puts Cu's and Ag's filled d levels too high, so such a compound's gap is typically 0.6 to 1.1 eV too narrow, and can close."], "structure": {"cell": {"a": 5.772, "c": 10.904}, "sites": [["Ag", "2a", 0, 0, 0], ["In", "2c", 0, 0.5, 0.25], ["Ge", "2b", 0, 0, 0.5], ["Se", "8g", 0.2012, 0.2572, 0.6324]], "relaxed_in": "r²SCAN+rVV10", "starting_structure": "a calculated one from the Materials Project"}, "values": {"r²SCAN_gap_without_the_coupling_eV": 1.38, "r²SCAN_gap_with_the_coupling_eV": 1.3, "valence_top_at": "near k = (0.02, 0.01, 0.01)", "conduction_bottom_at": "Γ", "valence_split_off_energy_eV": 0.28, "valence_spin_splitting_meV": 13, "valence_spin_splitting_coefficient_α_eV_Å": 0.22, "conduction_spin_splitting_meV": 0, "conduction_spin_splitting_coefficient_α_eV_Å": 0.06}, "measured": ["Measured on AgInGeSe4 (tetragonal): band gap 1.58 eV."], "ground_state": {"method": "r²SCAN+rVV10", "program": "dft", "energy_above_hull_meV_per_atom": 0, "magnetic_order": "none"}, "notes_on_the_results": {"notes": ["Without the coupling, the valence edge at Γ has three levels within 31 meV. With it, the second pair of levels there lies 14 meV lower than the first, and the third 292 meV lower. That fits one threefold level which the crystal field has split, with a split-off energy of 284 meV, though the levels' orbitals weren't examined.", "Without the coupling, the conduction edge isn't a threefold level that lies clear of the other bands, so it gets no split-off energy.", "Spins at the valence edge: the band's two branches lie 13 meV apart. The edge lies 0.026 Å⁻¹ from Γ, where time reversal makes them meet, and 2.4 meV higher than the band there. Near Γ they part by 2αk, with a linear coefficient α of 0.22 eV Å across [0 0 1] and next to nothing along it. The spins turn the opposite way to k as k goes round the point, in Dresselhaus's pattern. Their component along any one axis makes up at most 50% of their squared length, with each direction of k weighted by its splitting squared. Rashba's pattern makes up 0% of the spins' squared length, with the same weights.", "Spins at the conduction edge: the band's two branches lie within 1 meV of each other. Near Γ they part by 2αk, with a linear coefficient α of 0.06 eV Å across [0 0 1] and next to nothing along it. The spins turn the opposite way to k as k goes round the point, in Dresselhaus's pattern. Their component along any one axis makes up at most 50% of their squared length, with each direction of k weighted by its splitting squared. Rashba's pattern makes up 0% of the spins' squared length, with the same weights."]}, "run_times": {"this_property": ["r²SCAN single point, 2 runs (7 atoms): 7 s (4×4×4 k-mesh) and 16 s (200 k-points) on 4 vCPUs (AMD EPYC).", "r²SCAN single point with band energies, 2 runs (7 atoms, 4×4×4 k-mesh): 11 s (bands at 18 k-points) and 15 s (bands at 62 k-points) on 4 vCPUs (AMD EPYC).", "r²SCAN+SOC single point with band energies (7 atoms, 4×4×4 k-mesh, with a search for the band edges over many further k-points): 19 s on 16 vCPUs (AMD EPYC).", "Together these used 8.3 vCPU-minutes."]}}